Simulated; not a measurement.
{"formula": "La2MgSn", "space_group": "Fm-3m", "property": "optical response and colour of a metal", "method": {"name": "r²SCAN", "program": "dft", "known_error": "In our tests on 21 metals, its reflectance near 633 nm missed the measured one by 4 percentage points in the median, but by 19 to 28 in copper, TiN and AuAl₂, and in an earlier test by 38 in VN."}, "notes": ["The spectrum is that of independent particles, without local fields or spin–orbit coupling. The free electrons' damping isn't calculated, but taken as 0.1 eV. The transitions between bands are smeared by 0.1 eV, and their lifetimes, which would smooth peaks and dips, are left out.", "A reflectance is a flat surface's at normal incidence, and the colour is that of its mirror reflection in daylight. They and ε are means over polarisations. The film is free-standing and has that mean ε, and the sunlight is AM1.5G. The sphere is far smaller than the wavelength, and a value for a range is a mean over photon energy. The dip is the lowest clear local minimum from 390 to 750 nm, and its place is only rough.", "r²SCAN misplaces the f levels of La, so the transitions from or to them are unreliable.", "The lowest plasmon is taken as the first energy at which ε₁ rises through zero with an ε₂ under 2, or under 5 if that zero is sharp. The strongest peak of energy loss can lie far higher. Over 8 eV ε₁ often grazes zero, so the plasmon can be many eV wide, and another zero could have counted. Its energy hasn't been tested against measurement."], "caution": "The crystal's structure or ground state is in some doubt; see the notes after the results.", "structure": {"cell": {"a": 7.884}, "sites": [["La", "8c", 0.25, 0.25, 0.25], ["Mg", "4a", 0, 0, 0], ["Sn", "4b", 0.5, 0.5, 0.5]], "relaxed_in": "r²SCAN", "starting_structure": "a calculated one from the Alexandria database"}, "values": {"unscreened_plasma_energy_of_free_electrons_eV": 3.32, "lowest_plasmon_eV": 11.36, "interband_onset_eV": null, "reflectance_percent": {"450 nm": 59, "550 nm": 52, "633 nm": 53, "650 nm": 53}, "permittivity_at_633_nm": {"ε1": 0.9, "ε2": 20}, "dip_in_reflectance": {"wavelength_nm": 720, "reflectance_percent": 50}, "interband_ε2": {"0.5 eV": 25, "0.75 eV": 42, "1 eV": 33, "1.25 eV": 31, "1.5 eV": 20, "2 eV": 19, "3 eV": 12, "5 eV": 6.5}, "colour_CIELAB": {"L*": 78, "a*": 1, "b*": -5, "C*": 5}, "sunlight_absorbed_by_an_opaque_piece_percent": 44, "daylight_through_a_10_nm_film_percent": 23, "absorption_of_a_small_sphere_in_water_um2_per_um3": {"400 to 700 nm": 15, "700 to 1350 nm": 5.9}, "mean_interband_ε2_from_800_to_2500_nm": 32}, "ground_state": {"method": "r²SCAN", "program": "dft", "energy_above_hull_meV_per_atom": 98, "magnetic_order": "none"}, "notes_on_the_results": {"notes": ["The mean ε₁ first rises through zero at 0.44 eV, but with an ε₂ of 31 that is too damped to count as a plasmon. The lowest zero that is sharp, or has little loss, is the plasmon at 11.36 eV.", "Up to 8 eV, the mean ε₂ of the transitions between bands has local peaks of 43 at 0.8 eV, 7.4 at 4.8 eV and 6.1 at 6.0 eV. It is already over 1 at 0.3 eV, the lowest energy that is looked at, so no onset is given. A clear window, in which it stays under 1 just above the plasmon, is looked for only where the plasmon lies under 5 eV.", "Between 0.5 and 5 eV, a small sphere of it in water absorbs with its most prominent peak at 4.04 eV, where its cross-section for each volume is 75 μm² per μm³ and ε is −2.6 + 5.6i. The sphere's plasmon needs ε₁ near −3.5 and a small ε₂.", "The remaining notes are on the crystal's structure and ground state.", "Another structure of this formula, one from Alexandria in space group P4/mmm, lies 27 meV per atom below the crystal."]}, "run_times": {"this_property": ["r²SCAN single point with independent-particle optics (4 atoms, 8×8×8 k-mesh, 82 bands, k·p interpolation between the k-points): 33 s on 4 vCPUs (Intel Xeon)."]}}